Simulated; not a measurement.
{"formula": "SiPI", "space_group": "Pca2_1", "property": "effective masses", "method": {"name": "r²SCAN+rVV10 without spin–orbit coupling or phonons, as the bare bands' conductivity masses, averaged over each edge's carriers at 300 K", "program": "The DFT code and BoltzTraP2 26.3.1", "known_error": "In our tests against HSE06 with spin–orbit coupling, r²SCAN's mean masses were 8% off for the electrons of 12 semiconductors and 13% off for the holes of nine, which were mostly too light."}, "notes": ["The layers lie in the ac plane.", "A carrier's mass is the harmonic mean over directions.", "The distance to the next band is the least at one k-point, among the states within 0.1 eV of the edge.", "Spin–orbit coupling on its heavy atoms can change the masses markedly.", "Coordinates of k are in the reciprocal axes of the conventional cell.", "The remaining notes are on the crystal's structure and ground state.", "The gap in r²SCAN+rVV10 is typically 20 to 30% too narrow, by our tests.", "With spin–orbit coupling a gap in r²SCAN+rVV10 is usually too narrow, so it needn't be nearer the real one than the gap without."], "values": {"electron_mass_mₑ": 0.75, "electron_masses_by_direction_mₑ": {"along c": 0.38, "along a": 1.2, "along b": 1.8}, "electron_mass_within_layers_mₑ": 0.59, "electron_density_of_states_mass_mₑ": 2.2, "effective_density_of_conduction_states_at_300_K_per_cm3": 8.3e+19, "conduction_bottom_at": "near k = (0.43, 0.06, 0.37)", "distance_to_the_next_conduction_band_eV": 0.0, "hole_mass_mₑ": 1.2, "hole_masses_by_direction_mₑ": {"along c": 0.89, "along b": 1.4, "along a": 1.7}, "hole_mass_within_layers_mₑ": 1.2, "hole_density_of_states_mass_mₑ": 2.0, "effective_density_of_valence_states_at_300_K_per_cm3": 7e+19, "valence_top_at": "Γ", "distance_to_the_next_valence_band_eV": 0.02}, "structure": {"cell": {"a": 6.322, "b": 9.075, "c": 5.955}, "sites": [["Si", "4a", 0.0954, 0.0999, 0], ["P", "4a", 0.0668, 0.1049, 0.3801], ["I", "4a", 0.0233, 0.652, 0.3877]], "relaxed_in": "r²SCAN+rVV10", "starting_structure": "a calculated one from the Alexandria database"}, "ground_state": {"method": "r²SCAN+rVV10", "program": "dft", "energy_above_hull_meV_per_atom": 22, "magnetic_order": "none"}, "run_times": {"this_property": ["r²SCAN+rVV10 single point with band energies, 6 runs (12 atoms, 36 k-points): from 11 s (bands at 36 k-points) to 50 s (bands at 320 k-points) on 16 vCPUs, summing to 2.3 min.", "r²SCAN+rVV10 single point with band energies (12 atoms, 36 k-points, bands at 1 k-point): 16 s on 4 vCPUs (Intel Xeon).", "BoltzTraP2, band interpolation and Boltzmann transport (12 atoms, 8 bands, 723 irreducible k-points): 20 s on 4 vCPUs (AMD EPYC).", "Together these used 39 vCPU-minutes."]}}